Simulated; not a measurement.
{"material": "amorphous B₀.₇Sc₀.₃O₁.₅ on AlGaAs₂", "family": "amorphous insulators on silicon, germanium and other cubic channels", "design": {"channel": "AlGaAs2", "host": "B", "guest": "Sc", "share": 0.3, "nitrogen": 0}, "what": "one periodic stack of amorphous B₀.₇Sc₀.₃O₁.₅ and AlGaAs₂(001), with two interfaces", "formula": "Al24Ga24Sc18As40B42O102", "method": "A stack is periodic, with two abrupt interfaces on AlGaAs₂(001), and has no native oxide, interlayer, hydrogen or fixed charge. Both of the channel's faces end in Al and Ga. The insulator has just enough extra anions to take the electrons of the faces' cut bonds. The channel is an unstrained, ordered cell of eight atoms, and not a random alloy. The insulator was melted and quenched between the faces by the learned potential PET-MAD, with every mass set to 25 u, under restraints that keep the channel whole, its back bonds free of anions, the anions apart and the film unpolarised. Then r²SCAN relaxed it for up to about eight steps at one k-point, with the channel's inner planes held, and lined up the two sides by the potentials at their atoms. The insulator's edges are medians over 6 cells of the glass alone, which PET-MAD quenched and r²SCAN relaxed. They are from PBE0 with 1/ε∞ of exact exchange, in one snapshot of PET-MAD's zero-point and 300 K vibrations. The channel's edges are HSE06's at r²SCAN's lattice, with the valence edge raised as spin–orbit coupling raises r²SCAN's. The code is our DFT code, but for the channel's lattice and spin–orbit shift and the glass's ε∞, which are VASP's.", "check_against_measurements": {"summary": "This method failed its check, against internal photoemission from one group on 12 channels and photoemission from seven groups on silicon. Between channels, a change in the insulator's conduction edge over the channel's valence edge was 0.68 eV off (root mean square), where 0.5 was allowed and predicting no change gives 0.70. A change of insulator was 0.69 eV off for electrons, against 0.64, and 0.87 for holes, against 0.92. Without silica, both were about twice as far off as predicting no change. Against internal photoemission, the conduction edges of insulators other than silica lay 0.5 eV too low on silicon, on average, and 0.5 eV too high on germanium. Barriers for holes were 0.7 eV too high on average, and Al₂O₃'s and HfO₂'s on silicon 0.9 to 2.3 eV too high. Nine of the alloy channels weren't compared, SiGe among them. The channel's gap, which the barrier for electrons subtracts, is unchecked, as are the density, the permittivity and the bonds.", "properties": {}}, "caveats": ["The potential feels no long-range field, and it sets where the ions near the interface end up, and so the interface's dipole. Melting eight pairs again in r²SCAN moved their mean barriers by up to 0.7 eV, and the standard errors leave that out.", "A stack has a gap if r²SCAN gives it over 0.3 eV at its one k-point. The others are averaged in, and the mean is unsound if they are the majority.", "By our own rule, a cell is partly crystallised if its cations' strongest Bragg peak is over half a perfect crystal's. Glassy ones have 0.15 to 0.4 of it, and some lie between.", "The hybrid's gaps of these glasses can miss those of real films by about 2 eV either way. Silica's is 9.9 eV against a measured 8.9 (Afanas'ev and Stesmans, 2000)."], "this_stack": {"electron_barrier_ev": 1.933, "hole_barrier_ev": 4.566, "r2scan_gap_at_one_k_point_ev": 1.692}, "mean_of_all_stacks": {"electron_barrier_ev": 2.104, "hole_barrier_ev": 4.394, "percent_with_a_gap": 100.0}, "partly_crystallised": false, "strongest_bragg_peak_of_the_cations": 0.214, "mean_atom_of_the_channel_faces": {"bonds_to_insulator_anions": 2.062, "bonds_to_insulator_cations": 0.188, "bonds_along_the_face": 0.0, "share_with_under_four_bonds": 0.0}, "largest_force_left_ev_angstrom": 0.114, "quench_ps": 13.8, "structure_from_learned_potential": {"lattice_angstrom": [[11.347, 0.0, 0.0], [0.0, 11.347, 0.0], [0.0, 0.0, 33.063]], "sites_fractional": [["Al", 0.0193, 0.0046, 0.4266], ["Ga", 0.2185, 0.2475, 0.4196], ["Al", 0.9636, 0.4981, 0.436], ["Ga", 0.2798, 0.7828, 0.42], ["Al", 0.471, 0.9963, 0.4319], ["Ga", 0.8062, 0.2752, 0.4306], ["Al", 0.5439, 0.5166, 0.4325], ["Ga", 0.7299, 0.7467, 0.4199], ["As", 0.1098, 0.3941, 0.3847], ["As", 0.3759, 0.1364, 0.3853], ["As", 0.1308, 0.881, 0.3803], ["As", 0.3858, 0.6176, 0.3892], ["As", 0.6451, 0.3758, 0.3881], ["As", 0.8876, 0.1274, 0.3849], ["As", 0.6171, 0.894, 0.386], ["As", 0.8798, 0.633, 0.3844], ["Al", 0.0042, 0.2562, 0.3421], ["Ga", 0.2569, 0.0082, 0.3413], ["Al", 0.004, 0.7535, 0.3417], ["Ga", 0.2535, 0.5021, 0.3445], ["Al", 0.5089, 0.2572, 0.3444], ["Ga", 0.7539, 0.0061, 0.3438], ["Al", 0.501, 0.7514, 0.3444], ["Ga", 0.7553, 0.5038, 0.3426], ["As", 0.1246, 0.125, 0.3003], ["As", 0.3754, 0.375, 0.3003], ["As", 0.1246, 0.625, 0.3003], ["As", 0.3754, 0.875, 0.3003], ["As", 0.6246, 0.125, 0.3003], ["As", 0.8754, 0.375, 0.3003], ["As", 0.6246, 0.625, 0.3003], ["As", 0.8754, 0.875, 0.3003], ["Al", 0.0, 0.0, 0.2574], ["Ga", 0.25, 0.25, 0.2574], ["Al", 0.0, 0.5, 0.2574], ["Ga", 0.25, 0.75, 0.2574], ["Al", 0.5, 0.0, 0.2574], ["Ga", 0.75, 0.25, 0.2574], ["Al", 0.5, 0.5, 0.2574], ["Ga", 0.75, 0.75, 0.2574], ["As", 0.1246, 0.375, 0.2145], ["As", 0.3754, 0.125, 0.2145], ["As", 0.1246, 0.875, 0.2145], ["As", 0.3754, 0.625, 0.2145], ["As", 0.6246, 0.375, 0.2145], ["As", 0.8754, 0.125, 0.2145], ["As", 0.6246, 0.875, 0.2145], ["As", 0.8754, 0.625, 0.2145], ["Al", 0.0, 0.25, 0.1716], ["Ga", 0.25, 0.0, 0.1716], ["Al", 0.0, 0.75, 0.1716], ["Ga", 0.25, 0.5, 0.1716], ["Al", 0.5, 0.25, 0.1716], ["Ga", 0.75, 0.0, 0.1716], ["Al", 0.5, 0.75, 0.1716], ["Ga", 0.75, 0.5, 0.1716], ["As", 0.1246, 0.125, 0.1287], ["As", 0.3754, 0.375, 0.1287], ["As", 0.1246, 0.625, 0.1287], ["As", 0.3754, 0.875, 0.1287], ["As", 0.6246, 0.125, 0.1287], ["As", 0.8754, 0.375, 0.1287], ["As", 0.6246, 0.625, 0.1287], ["As", 0.8754, 0.875, 0.1287], ["Al", 0.001, 0.9965, 0.0863], ["Ga", 0.2541, 0.2468, 0.0841], ["Al", 0.0043, 0.4924, 0.0852], ["Ga", 0.2621, 0.7449, 0.086], ["Al", 0.5046, 0.9958, 0.0824], ["Ga", 0.7511, 0.2463, 0.0837], ["Al", 0.5019, 0.4982, 0.0858], ["Ga", 0.7603, 0.7434, 0.0852], ["As", 0.1276, 0.371, 0.0418], ["As", 0.3819, 0.1265, 0.038], ["As", 0.1277, 0.864, 0.0458], ["As", 0.3935, 0.6307, 0.0414], ["As", 0.6135, 0.3664, 0.042], ["As", 0.8854, 0.1229, 0.0426], ["As", 0.6396, 0.8636, 0.042], ["As", 0.886, 0.6149, 0.0391], ["Al", 0.0267, 0.2248, 0.9965], ["Ga", 0.2207, 0.0184, 0.0054], ["Al", 0.0548, 0.7061, 0.0017], ["Ga", 0.2623, 0.4999, 0.004], ["Al", 0.4577, 0.29, 0.9907], ["Ga", 0.7654, 0.9921, 0.0009], ["Al", 0.5526, 0.72, 0.9952], ["Ga", 0.7326, 0.4997, 0.0028], ["O", 0.2444, 0.5591, 0.8098], ["O", 0.8685, 0.5796, 0.9167], ["O", 0.0199, 0.1106, 0.6995], ["O", 0.5483, 0.8492, 0.5948], ["O", 0.9316, 0.3514, 0.4537], ["O", 0.874, 0.8073, 0.8071], ["Sc", 0.4072, 0.3148, 0.5824], ["O", 0.554, 0.7093, 0.5397], ["O", 0.6924, 0.7327, 0.7468], ["O", 0.7277, 0.2269, 0.4811], ["O", 0.838, 0.5095, 0.7578], ["B", 0.9191, 0.837, 0.9435], ["B", 0.1128, 0.155, 0.7205], ["O", 0.1932, 0.353, 0.5864], ["O", 0.8778, 0.0174, 0.8505], ["B", 0.3814, 0.8022, 0.9448], ["B", 0.4617, 0.6238, 0.5416], ["B", 0.0958, 0.418, 0.5733], ["B", 0.3025, 0.8214, 0.8429], ["B", 0.3041, 0.22, 0.4987], ["Sc", 0.1882, 0.6294, 0.5113], ["O", 0.4939, 0.7287, 0.7373], ["B", 0.5761, 0.0189, 0.5101], ["Sc", 0.1771, 0.7284, 0.9233], ["O", 0.4895, 0.5173, 0.5619], ["Sc", 0.9363, 0.3147, 0.6356], ["O", 0.868, 0.9109, 0.5235], ["B", 0.608, 0.142, 0.9459], ["O", 0.543, 0.9126, 0.5253], ["B", 0.7259, 0.2067, 0.8898], ["B", 0.3909, 0.3797, 0.6696], ["O", 0.2058, 0.7775, 0.8614], ["Sc", 0.5862, 0.068, 0.836], ["O", 0.9596, 0.3844, 0.6932], ["O", 0.7566, 0.4107, 0.9541], ["O", 0.5229, 0.2243, 0.9493], ["O", 0.2784, 0.8585, 0.9504], ["B", 0.316, 0.5218, 0.7799], ["O", 0.5415, 0.6383, 0.8796], ["O", 0.655, 0.0846, 0.9769], ["B", 0.3618, 0.1091, 0.6153], ["O", 0.0846, 0.2206, 0.6295], ["O", 0.1362, 0.7874, 0.5313], ["O", 0.3642, 0.003, 0.631], ["O", 0.0673, 0.9072, 0.7079], ["O", 0.3405, 0.5939, 0.7468], ["O", 0.4108, 0.7692, 0.8488], ["Sc", 0.7912, 0.8689, 0.8601], ["Sc", 0.1749, 0.9101, 0.7543], ["O", 0.6651, 0.0836, 0.5282], ["O", 0.8633, 0.1421, 0.6261], ["O", 0.6275, 0.6393, 0.4466], ["O", 0.5268, 0.0689, 0.4761], ["B", 0.3117, 0.0291, 0.8392], ["Sc", 0.7654, 0.4746, 0.7043], ["O", 0.5836, 0.3368, 0.558], ["O", 0.636, 0.9177, 0.8509], ["O", 0.651, 0.3222, 0.7094], ["O", 0.5866, 0.0179, 0.7721], ["B", 0.1484, 0.1605, 0.831], ["O", 0.2091, 0.2398, 0.8096], ["O", 0.869, 0.1208, 0.522], ["O", 0.7651, 0.3534, 0.6524], ["O", 0.9552, 0.0139, 0.5773], ["O", 0.9071, 0.9352, 0.4525], ["O", 0.87, 0.6124, 0.5439], ["O", 0.1135, 0.5104, 0.5491], ["O", 0.4874, 0.8164, 0.9608], ["O", 0.7763, 0.7907, 0.475], ["B", 0.5968, 0.6557, 0.7422], ["O", 0.5143, 0.0366, 0.7078], ["Sc", 0.553, 0.2766, 0.4981], ["B", 0.5498, 0.8262, 0.554], ["O", 0.9581, 0.5662, 0.8092], ["Sc", 0.5338, 0.376, 0.7544], ["B", 0.593, 0.4553, 0.5588], ["O", 0.5368, 0.4275, 0.4753], ["O", 0.361, 0.3993, 0.9782], ["O", 0.2833, 0.2933, 0.468], ["O", 0.8145, 0.2586, 0.9098], ["O", 0.3596, 0.6352, 0.524], ["O", 0.9805, 0.974, 0.6466], ["B", 0.1751, 0.2441, 0.6065], ["Sc", 0.7268, 0.6322, 0.499], ["O", 0.9377, 0.3058, 0.9648], ["O", 0.369, 0.7013, 0.9161], ["O", 0.7003, 0.2292, 0.8489], ["O", 0.1245, 0.1167, 0.4453], ["B", 0.671, 0.3495, 0.8386], ["O", 0.9811, 0.3819, 0.5788], ["O", 0.2509, 0.1109, 0.5043], ["O", 0.6804, 0.433, 0.8672], ["B", 0.5211, 0.0888, 0.746], ["O", 0.0253, 0.7936, 0.9581], ["Sc", 0.955, 0.4725, 0.5143], ["B", 0.9475, 0.4996, 0.7754], ["B", 0.1531, 0.8342, 0.4951], ["O", 0.5951, 0.8514, 0.6647], ["O", 0.4677, 0.1907, 0.758], ["O", 0.122, 0.1168, 0.9805], ["B", 0.9833, 0.8488, 0.7971], ["O", 0.0151, 0.9676, 0.7983], ["B", 0.695, 0.2798, 0.6745], ["B", 0.8966, 0.0147, 0.5415], ["O", 0.8953, 0.7854, 0.9052], ["O", 0.4016, 0.4173, 0.6338], ["O", 0.392, 0.2484, 0.5258], ["O", 0.0269, 0.1544, 0.8298], ["O", 0.8193, 0.5574, 0.6117], ["B", 0.7452, 0.1075, 0.6322], ["O", 0.2978, 0.9188, 0.8174], ["O", 0.3755, 0.8887, 0.443], ["O", 0.6505, 0.1236, 0.9051], ["B", 0.4391, 0.7015, 0.8814], ["Sc", 0.7017, 0.5425, 0.9128], ["B", 0.9373, 0.6627, 0.9028], ["B", 0.7573, 0.1438, 0.5094], ["B", 0.0351, 0.3665, 0.7243], ["B", 0.619, 0.6493, 0.8457], ["O", 0.4669, 0.1742, 0.6133], ["B", 0.1729, 0.0607, 0.4789], ["O", 0.0363, 0.4332, 0.7589], ["O", 0.6417, 0.6112, 0.9718], ["O", 0.8386, 0.5381, 0.4716], ["O", 0.2709, 0.1743, 0.5975], ["O", 0.0478, 0.6464, 0.8876], ["O", 0.691, 0.7153, 0.6175], ["O", 0.6025, 0.5408, 0.7311], ["O", 0.7327, 0.6788, 0.8575], ["B", 0.7641, 0.6367, 0.6377], ["Sc", 0.5923, 0.8786, 0.7284], ["O", 0.1277, 0.9502, 0.4829], ["Sc", 0.1107, 0.6477, 0.8278], ["O", 0.6767, 0.1657, 0.6613], ["O", 0.6958, 0.0181, 0.6141], ["Sc", 0.5363, 0.0229, 0.6459], ["O", 0.6333, 0.3627, 0.8004], ["O", 0.6005, 0.6254, 0.8071], ["Sc", 0.7825, 0.6498, 0.7958], ["B", 0.7998, 0.5637, 0.5716], ["O", 0.3022, 0.8036, 0.7389], ["B", 0.9389, 0.0424, 0.6166], ["O", 0.0663, 0.5388, 0.4744], ["O", 0.8435, 0.9109, 0.9597], ["O", 0.699, 0.5126, 0.5525], ["O", 0.3806, 0.3389, 0.7044], ["Sc", 0.2921, 0.2539, 0.7603], ["B", 0.9697, 0.0486, 0.8281], ["B", 0.8387, 0.3243, 0.944], ["O", 0.1867, 0.754, 0.4653], ["O", 0.1645, 0.6204, 0.976], ["O", 0.3684, 0.4122, 0.7787], ["O", 0.0744, 0.7777, 0.7854], ["B", 0.0228, 0.9932, 0.6856], ["O", 0.4171, 0.0761, 0.8438], ["O", 0.7795, 0.6256, 0.6768], ["B", 0.6142, 0.8024, 0.6275], ["B", 0.37, 0.7089, 0.7416], ["B", 0.854, 0.8812, 0.4833], ["O", 0.2065, 0.0734, 0.8526], ["O", 0.1239, 0.2788, 0.7241], ["O", 0.2024, 0.094, 0.7383]]}, "structure_after_r2scan": {"lattice_angstrom": [[11.347, 0.0, 0.0], [0.0, 11.347, 0.0], [0.0, 0.0, 33.063]], "sites_fractional": [["Al", 0.0095, 0.0121, 0.4259], ["Ga", 0.2287, 0.2343, 0.4204], ["Al", 0.9543, 0.4865, 0.4342], ["Ga", 0.2722, 0.7807, 0.4252], ["Al", 0.4656, 0.9931, 0.4341], ["Ga", 0.7855, 0.2711, 0.4334], ["Al", 0.5341, 0.5276, 0.4325], ["Ga", 0.7315, 0.75, 0.4195], ["As", 0.1129, 0.3852, 0.3882], ["As", 0.3761, 0.1261, 0.3839], ["As", 0.1245, 0.8782, 0.3839], ["As", 0.3772, 0.6216, 0.3901], ["As", 0.6353, 0.3776, 0.3903], ["As", 0.8758, 0.1304, 0.3861], ["As", 0.6154, 0.8956, 0.3874], ["As", 0.8769, 0.6297, 0.3847], ["Al", 0.0021, 0.2542, 0.343], ["Ga", 0.2504, 0.0004, 0.3414], ["Al", 0.0024, 0.7517, 0.342], ["Ga", 0.2501, 0.4997, 0.3448], ["Al", 0.5063, 0.2553, 0.3442], ["Ga", 0.7508, 0.0038, 0.3432], ["Al", 0.4988, 0.7514, 0.345], ["Ga", 0.752, 0.5011, 0.3427], ["As", 0.1246, 0.125, 0.3003], ["As", 0.3754, 0.375, 0.3003], ["As", 0.1246, 0.625, 0.3003], ["As", 0.3754, 0.875, 0.3003], ["As", 0.6246, 0.125, 0.3003], ["As", 0.8754, 0.375, 0.3003], ["As", 0.6246, 0.625, 0.3003], ["As", 0.8754, 0.875, 0.3003], ["Al", 0.0, 0.0, 0.2574], ["Ga", 0.25, 0.25, 0.2574], ["Al", 0.0, 0.5, 0.2574], ["Ga", 0.25, 0.75, 0.2574], ["Al", 0.5, 0.0, 0.2574], ["Ga", 0.75, 0.25, 0.2574], ["Al", 0.5, 0.5, 0.2574], ["Ga", 0.75, 0.75, 0.2574], ["As", 0.1246, 0.375, 0.2145], ["As", 0.3754, 0.125, 0.2145], ["As", 0.1246, 0.875, 0.2145], ["As", 0.3754, 0.625, 0.2145], ["As", 0.6246, 0.375, 0.2145], ["As", 0.8754, 0.125, 0.2145], ["As", 0.6246, 0.875, 0.2145], ["As", 0.8754, 0.625, 0.2145], ["Al", 0.0, 0.25, 0.1716], ["Ga", 0.25, 0.0, 0.1716], ["Al", 0.0, 0.75, 0.1716], ["Ga", 0.25, 0.5, 0.1716], ["Al", 0.5, 0.25, 0.1716], ["Ga", 0.75, 0.0, 0.1716], ["Al", 0.5, 0.75, 0.1716], ["Ga", 0.75, 0.5, 0.1716], ["As", 0.1246, 0.125, 0.1287], ["As", 0.3754, 0.375, 0.1287], ["As", 0.1246, 0.625, 0.1287], ["As", 0.3754, 0.875, 0.1287], ["As", 0.6246, 0.125, 0.1287], ["As", 0.8754, 0.375, 0.1287], ["As", 0.6246, 0.625, 0.1287], ["As", 0.8754, 0.875, 0.1287], ["Al", 0.9977, 0.9996, 0.0866], ["Ga", 0.2507, 0.2472, 0.0838], ["Al", 0.0017, 0.493, 0.0855], ["Ga", 0.2573, 0.7487, 0.0874], ["Al", 0.5006, 0.9997, 0.0823], ["Ga", 0.749, 0.2468, 0.0839], ["Al", 0.4992, 0.4993, 0.0864], ["Ga", 0.7567, 0.7458, 0.0866], ["As", 0.1187, 0.3681, 0.0413], ["As", 0.3725, 0.1246, 0.0372], ["As", 0.1254, 0.8698, 0.0479], ["As", 0.3848, 0.6318, 0.0434], ["As", 0.6058, 0.3635, 0.0429], ["As", 0.8792, 0.1205, 0.0413], ["As", 0.6349, 0.8644, 0.043], ["As", 0.8759, 0.6155, 0.0413], ["Al", 0.0183, 0.2216, 0.9952], ["Ga", 0.2165, 0.0108, 0.0013], ["Al", 0.0389, 0.7154, 0.0076], ["Ga", 0.2526, 0.5026, 0.0064], ["Al", 0.4464, 0.2919, 0.9927], ["Ga", 0.7542, 0.9913, 0.9999], ["Al", 0.5369, 0.7239, 0.9987], ["Ga", 0.7212, 0.5028, 0.0058], ["O", 0.2182, 0.5805, 0.8185], ["O", 0.8505, 0.5816, 0.9193], ["O", 0.9846, 0.1275, 0.708], ["O", 0.5005, 0.8759, 0.6068], ["O", 0.9174, 0.3409, 0.4561], ["O", 0.837, 0.8302, 0.8197], ["Sc", 0.4021, 0.3321, 0.5876], ["O", 0.484, 0.7307, 0.5551], ["O", 0.6604, 0.7515, 0.7539], ["O", 0.6972, 0.2323, 0.4848], ["O", 0.8044, 0.5386, 0.7662], ["B", 0.9009, 0.8372, 0.9425], ["B", 0.0749, 0.1722, 0.7305], ["O", 0.1642, 0.3889, 0.6024], ["O", 0.8386, 0.0397, 0.8606], ["B", 0.3581, 0.8217, 0.952], ["B", 0.4069, 0.636, 0.5551], ["B", 0.06, 0.4248, 0.5835], ["B", 0.2649, 0.8438, 0.8497], ["B", 0.2976, 0.2167, 0.5039], ["Sc", 0.1425, 0.624, 0.5167], ["O", 0.4607, 0.746, 0.7464], ["B", 0.5437, 0.0276, 0.5167], ["Sc", 0.1517, 0.74, 0.9304], ["O", 0.454, 0.5227, 0.5661], ["Sc", 0.9157, 0.3182, 0.6497], ["O", 0.8397, 0.9236, 0.5269], ["B", 0.5943, 0.144, 0.9485], ["O", 0.4994, 0.931, 0.5362], ["B", 0.7043, 0.2119, 0.8918], ["B", 0.3715, 0.3925, 0.6774], ["O", 0.1696, 0.7978, 0.8684], ["Sc", 0.5497, 0.0742, 0.8456], ["O", 0.9181, 0.3986, 0.7072], ["O", 0.744, 0.4148, 0.9571], ["O", 0.512, 0.2287, 0.9505], ["O", 0.2579, 0.8845, 0.9579], ["B", 0.2866, 0.5385, 0.7886], ["O", 0.5019, 0.6562, 0.8858], ["O", 0.6401, 0.087, 0.9797], ["B", 0.3426, 0.137, 0.6251], ["O", 0.0769, 0.2463, 0.6473], ["O", 0.0688, 0.7786, 0.5279], ["O", 0.3318, 0.0398, 0.6461], ["O", 0.0355, 0.9257, 0.7168], ["O", 0.3118, 0.6081, 0.755], ["O", 0.3742, 0.7943, 0.8553], ["Sc", 0.7578, 0.8912, 0.8769], ["Sc", 0.1388, 0.9275, 0.7643], ["O", 0.6347, 0.0906, 0.5342], ["O", 0.8393, 0.151, 0.6342], ["O", 0.6221, 0.6486, 0.446], ["O", 0.504, 0.0688, 0.4801], ["B", 0.2722, 0.0501, 0.849], ["Sc", 0.7336, 0.4898, 0.7121], ["O", 0.567, 0.3563, 0.5564], ["O", 0.6039, 0.9232, 0.8586], ["O", 0.6121, 0.3403, 0.7142], ["O", 0.5448, 0.0324, 0.782], ["B", 0.1093, 0.1826, 0.8402], ["O", 0.1717, 0.2617, 0.8192], ["O", 0.8355, 0.1337, 0.5294], ["O", 0.7402, 0.3679, 0.6605], ["O", 0.9201, 0.0193, 0.5837], ["O", 0.9133, 0.9484, 0.4597], ["O", 0.8526, 0.5902, 0.5436], ["O", 0.0729, 0.4828, 0.5483], ["O", 0.4651, 0.8267, 0.9674], ["O", 0.783, 0.7919, 0.4754], ["B", 0.5648, 0.6736, 0.7501], ["O", 0.4899, 0.0576, 0.7162], ["Sc", 0.5155, 0.2924, 0.495], ["B", 0.4945, 0.8468, 0.5656], ["O", 0.921, 0.5901, 0.8196], ["Sc", 0.4983, 0.3939, 0.7603], ["B", 0.5628, 0.4753, 0.5576], ["O", 0.5175, 0.4499, 0.4778], ["O", 0.353, 0.4042, 0.9802], ["O", 0.3212, 0.2646, 0.4672], ["O", 0.7918, 0.2664, 0.9109], ["O", 0.2964, 0.6375, 0.5444], ["O", 0.9657, 0.9913, 0.6527], ["B", 0.1602, 0.2812, 0.6225], ["Sc", 0.7238, 0.6325, 0.4962], ["O", 0.9242, 0.3033, 0.9648], ["O", 0.3368, 0.7254, 0.9225], ["O", 0.664, 0.2406, 0.853], ["O", 0.1232, 0.1097, 0.4477], ["B", 0.6386, 0.3615, 0.8429], ["O", 0.9515, 0.3911, 0.5966], ["O", 0.2216, 0.1265, 0.5118], ["O", 0.6496, 0.4449, 0.8712], ["B", 0.4857, 0.106, 0.7548], ["O", 0.9983, 0.8033, 0.9641], ["Sc", 0.9295, 0.4493, 0.5105], ["B", 0.9099, 0.524, 0.7855], ["B", 0.1299, 0.8285, 0.4978], ["O", 0.5553, 0.865, 0.675], ["O", 0.4287, 0.2065, 0.7661], ["O", 0.1135, 0.1133, 0.9794], ["B", 0.9444, 0.8702, 0.808], ["O", 0.9763, 0.9889, 0.8084], ["B", 0.6646, 0.2963, 0.6806], ["B", 0.8644, 0.0252, 0.547], ["O", 0.8963, 0.7823, 0.904], ["O", 0.4062, 0.4217, 0.6428], ["O", 0.37, 0.2581, 0.5338], ["O", 0.9879, 0.1761, 0.8391], ["O", 0.7789, 0.5853, 0.6116], ["B", 0.7218, 0.1162, 0.6411], ["O", 0.255, 0.943, 0.825], ["O", 0.3727, 0.8845, 0.4464], ["O", 0.6377, 0.1206, 0.9079], ["B", 0.4039, 0.7234, 0.8871], ["Sc", 0.6821, 0.549, 0.9176], ["B", 0.9271, 0.6574, 0.906], ["B", 0.7238, 0.153, 0.5148], ["B", 0.9955, 0.3837, 0.7375], ["B", 0.5852, 0.6698, 0.8545], ["O", 0.4553, 0.1791, 0.615], ["B", 0.1631, 0.0598, 0.4838], ["O", 0.9991, 0.4529, 0.7715], ["O", 0.6276, 0.6163, 0.9749], ["O", 0.8209, 0.5267, 0.4686], ["O", 0.26, 0.2187, 0.6115], ["O", 0.0414, 0.6337, 0.8957], ["O", 0.6372, 0.7293, 0.6245], ["O", 0.5697, 0.5585, 0.7399], ["O", 0.6975, 0.6944, 0.8688], ["B", 0.7164, 0.6486, 0.64], ["Sc", 0.5577, 0.8959, 0.7372], ["O", 0.1352, 0.9479, 0.491], ["Sc", 0.0806, 0.6635, 0.8355], ["O", 0.6511, 0.1805, 0.6682], ["O", 0.6766, 0.0197, 0.6265], ["Sc", 0.509, 0.0387, 0.6539], ["O", 0.6027, 0.3771, 0.8044], ["O", 0.5706, 0.6499, 0.8153], ["Sc", 0.7493, 0.6769, 0.8054], ["B", 0.7691, 0.5739, 0.5714], ["O", 0.2674, 0.8175, 0.7509], ["B", 0.9119, 0.0509, 0.6228], ["O", 0.0456, 0.5301, 0.475], ["O", 0.8123, 0.9115, 0.9505], ["O", 0.6587, 0.548, 0.5521], ["O", 0.3387, 0.361, 0.7119], ["Sc", 0.2549, 0.2722, 0.7698], ["B", 0.9304, 0.0702, 0.8378], ["B", 0.8237, 0.3279, 0.9456], ["O", 0.1866, 0.7486, 0.4723], ["O", 0.1499, 0.6344, 0.9805], ["O", 0.3354, 0.4277, 0.7878], ["O", 0.0348, 0.7989, 0.7952], ["B", 0.9961, 0.0107, 0.6928], ["O", 0.3802, 0.0871, 0.856], ["O", 0.7342, 0.628, 0.679], ["B", 0.5674, 0.8185, 0.637], ["B", 0.3376, 0.7246, 0.7512], ["B", 0.8489, 0.8894, 0.4867], ["O", 0.1677, 0.0963, 0.862], ["O", 0.0827, 0.2952, 0.7371], ["O", 0.1641, 0.1115, 0.7485]]}, "definitions": "The barrier for holes is the channel's valence edge less the insulator's, and that for electrons is the insulator's conduction edge less the channel's. By our own rule, the glass's valence edge passes over one filled level for every 20 anions, which in oxides usually puts it 0.2 to 0.7 eV under the highest, and with nitrogen can put it further. Its conduction edge passes over up to as many empty levels that are spread over fewer than ten atoms.", "run_times": ["r²SCAN and HSE06 on the channel's crystal in our DFT code (8 atoms): 41 s on 16 vCPUs (AMD EPYC).", "melt, quench and vibrations of the glass with PET-MAD, 6 runs (125 atoms): 2,438 to 2,941 s each on 4 vCPUs (AMD EPYC).", "r²SCAN relaxation of the glass in our DFT code, 6 runs (125 atoms): 363 to 1,267 s each on 16 vCPUs (AMD EPYC, Intel Xeon).", "levels of the glass in our DFT code, once with HSE06 and twice with dielectric-dependent PBE0, 6 runs (125 atoms): 294 to 540 s each on 16 vCPUs (AMD EPYC).", "melt and quench of the insulator on the channel with PET-MAD, 10 runs (250 atoms): 692 to 1,489 s each on 16 vCPUs (AMD EPYC, Intel Xeon).", "r²SCAN relaxation of the stack in our DFT code, 10 runs (250 atoms): 233 to 626 s each on 16 vCPUs (AMD EPYC, Intel Xeon)."]}